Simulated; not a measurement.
{"formula": "CsSc(HPO4)2", "space_group": "P2_1/c", "property": "spin–orbit splittings at the band edges", "method": {"name": "r²SCAN with spin–orbit coupling", "program": "dft", "known_error": "In our tests on 11 semiconductors with no atom heavier than tellurium, r²SCAN's split-off energies were typically 5% under the measured ones (in Carrier and Wei, arXiv:cond-mat/0403409), while its gaps are usually too narrow, and its spin splittings have had only one test against measurement (Sakano et al., arXiv:1205.3005)."}, "notes": ["The bands, and so the gap, were made self-consistent with spin–orbit coupling, with no atom moved.", "The crystal has an inversion, which with time reversal keeps every level twofold, so no band's spins are split.", "The remaining notes are on the crystal's structure and ground state.", "The gap in r²SCAN is typically 20 to 30% too narrow, by our tests."], "structure": {"cell": {"a": 5.375, "b": 9.2, "c": 14.684, "beta": 94.25}, "sites": [["Cs", "4e", 0.2355, 0.0032, 0.3899], ["Sc", "4e", 0.2503, 0.0362, 0.8487], ["H", "4e", 0.2403, 0.7061, 0.5449], ["H", "4e", 0.3326, 0.1979, 0.6714], ["P", "4e", 0.2191, 0.1522, 0.0611], ["P", "4e", 0.2714, 0.7453, 0.191], ["O", "4e", 0.0501, 0.6152, 0.4201], ["O", "4e", 0.064, 0.6489, 0.7091], ["O", "4e", 0.2378, 0.5966, 0.2331], ["O", "4e", 0.2438, 0.1758, 0.9599], ["O", "4e", 0.2595, 0.7084, 0.0839], ["O", "4e", 0.2803, 0.1915, 0.6053], ["O", "4e", 0.4063, 0.0443, 0.1036], ["O", "4e", 0.4694, 0.193, 0.7805]], "relaxed_in": "r²SCAN", "starting_structure": "a measured one from the Crystallography Open Database"}, "values": {"r²SCAN_gap_without_the_coupling_eV": 5.61, "r²SCAN_gap_with_the_coupling_eV": 5.61, "valence_top_at": "Γ", "conduction_bottom_at": "Γ", "valence_spin_splitting_meV": 0, "valence_spin_splitting_coefficient_α_eV_Å": 0, "conduction_spin_splitting_meV": 0, "conduction_spin_splitting_coefficient_α_eV_Å": 0}, "ground_state": {"method": "r²SCAN", "program": "dft", "energy_above_hull_meV_per_atom": 0, "magnetic_order": "none"}, "notes_on_the_results": {"notes": ["Without the coupling, neither edge is a threefold level that lies clear of the other bands, so no split-off energy is given."]}, "run_times": {"this_property": ["r²SCAN+SOC single point with band energies (56 atoms, 16 k-points, with a search for the band edges over many further k-points): 43 s on 16 vCPUs (AMD EPYC)."]}}